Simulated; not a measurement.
{"formula": "CrCoP", "space_group": "Pnma", "property": "orbital make-up of the electronic states", "method": {"name": "r²SCAN, with Löwdin's projections of the states", "program": "our DFT code", "known_error": "In our tests on 61 crystals, our DFT code and VASP agreed within 0.05 eV on a centre and 1 point on a share nine times in ten, but another choice of orbitals often changes a share by 10 to 60% of itself, and typically moves a centre by 0.1 eV, or by 0.3 for an early metal's d and 0.7 for a metal's p."}, "notes": ["Our DFT code projects the states on free atoms' orbitals, made orthogonal by Löwdin's method, and our own script averages over energy, so counts and shares are approximate.", "A shell's centre is the mean energy of the middle 80% of its filled states, over all its element's atoms, and its marks are the means around their 10% and 90% points. Its count includes its share of the bonds, so a formally empty shell has one too.", "Energies are from the Fermi level, and states are counted down to −12 eV, or −17 for Cr 3d and P 3p. A shell may have gaps between its marks, so its centre is a mean and needn't be a level. Weight in a distant band can pull a mark far out, and the centre too.", "Densities of states are of both spins, and are converged to about 5%, except beside narrow peaks and in dips. Those at the Fermi level are averaged over about 0.1 eV, so beside a steep edge they take in its tail.", "The rest of the states lies in shells that aren't named, such as most elements' outer s, or in no orbital, as between the atoms. Most metals' empty p shells aren't projected on, so their neighbours' counts and shares take in part of that weight.", "The remaining notes are on the crystal's structure and ground state.", "r²SCAN can give a metal moments that are too large, or that the real one lacks, and can choose the wrong order.", "r²SCAN's large moments on Cr made several metals' volumes over 5% too large in our tests."], "caution": "The crystal's structure or ground state is in some doubt; see the notes after the results.", "values": {"filled_shells": {"Cr 3d": {"electrons_per_atom": 5.1, "centre_eV": -2.41, "lower_mark_eV": -5.9, "upper_mark_eV": -0.6}, "Co 3d": {"electrons_per_atom": 7.9, "centre_eV": -2.44, "lower_mark_eV": -5.1, "upper_mark_eV": -0.9}, "P 3p": {"electrons_per_atom": 3.8, "centre_eV": -5.61, "lower_mark_eV": -7.5, "upper_mark_eV": -2.9}}, "states_at_the_fermi_level_per_eV_per_atom": 0.49, "mean_states_per_eV_per_atom_in_ranges_from_the_fermi_level": {"−1.5 to 0 eV": 0.88, "−0.3 to 0 eV": 0.65, "0 to 0.3 eV": 0.48, "0 to 1.5 eV": 0.61}, "shares_at_the_fermi_level_percent": {"Cr 3d": 44, "Co 3d": 41, "P 3p": 10, "the rest": 5}, "states_at_the_fermi_level_per_eV_per_atom_of_its_element": {"Cr 3d": 0.65, "Co 3d": 0.61, "P 3p": 0.14}}, "structure": {"cell": {"a": 5.872, "b": 3.519, "c": 6.667}, "sites": [["Cr", "4c", 0.0258, 0.25, 0.1698], ["Co", "4c", 0.1441, 0.25, 0.5659], ["P", "4c", 0.2714, 0.25, 0.8757]], "relaxed_in": "r²SCAN", "starting_structure": "a calculated one from the Materials Project"}, "ground_state": {"method": "r²SCAN", "program": "our DFT code", "energy_above_hull_meV_per_atom": 0, "magnetic_order": "ferrimagnetic", "kind_of_order_is_decided_in_this_method": false}, "notes_on_the_results": {"notes": ["Within 1.5 eV of the Fermi level the density of states, per eV and atom and averaged over about 0.1 eV, is highest (1.66) at the lower end of that range. Within 1.5 eV of the Fermi level it is lowest (0.39) at +1.05 eV.", "The remaining notes are on the crystal's structure and ground state.", "The magnetic order is undecided, since the lowest states are too close to rank with confidence.", "In its magnetic order, a distortion strains the crystal by up to 0.4% and shifts atoms by up to 0.06 Å, which is averaged out in the structure that is given."]}, "run_times": {"this_property": ["Our DFT code, r²SCAN single point with density of states (12 atoms, 360 k-points, 2,090-point k-mesh for the density of states, spin-polarised): 5.2 min on 16 vCPUs (AMD EPYC)."]}}